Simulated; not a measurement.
{"formula": "In2GaSn", "space_group": "Fm-3m", "property": "Bader charges", "method": {"name": "r²SCAN, with Bader's analysis of the density", "program": "our DFT code", "known_error": "In our tests on over 100 crystals, our DFT code's and VASP's mean charges of an element differed by 0.01 e in the median, and by about 0.3 e at most, in perchlorates, where our DFT code's match a calculation with all the electrons."}, "notes": ["A Bader charge is not an oxidation state: in a salt it's usually smaller, and in an alloy it also counts how the atoms share the space.", "Our own script averages the atoms' charges, and gives any maximum of the density on a bond between two like atoms of a non-metal or metalloid to those atoms.", "Electrons between the atoms, as in an electride, count as an atom's unless the density has a maximum there.", "The values leave out spin–orbit coupling.", "The remaining notes are on the crystal's structure and ground state.", "r²SCAN puts grey tin, the reference for Sn, about 0.1 eV per atom too far below white tin, the metal (against the real difference in Mehl et al., arXiv:2010.07168). So a metal's formation energy can be about 0.1 eV too high for each Sn atom, as our fit to measured intermetallics also finds, with a wide scatter. That changes its energy above the hull only where elemental Sn is a competing phase."], "values": {"mean_charges_e": {"In": 0.12, "Ga": -0.08, "Sn": -0.16}, "mean_basin_volumes_Å3": {"In": 24.8, "Ga": 22.7, "Sn": 27.8}}, "structure": {"cell": {"a": 7.368}, "sites": [["In", "8c", 0.25, 0.25, 0.25], ["Ga", "4a", 0, 0, 0], ["Sn", "4b", 0.5, 0.5, 0.5]], "relaxed_in": "r²SCAN", "starting_structure": "a calculated one from the Alexandria database"}, "ground_state": {"method": "r²SCAN", "program": "our DFT code", "energy_above_hull_meV_per_atom": 137, "magnetic_order": "none"}, "run_times": {"this_property": ["Our DFT code, r²SCAN single point with Bader charges (4 atoms, 13×13×13 k-mesh): 19 s on 4 vCPUs (Intel Xeon)."]}}